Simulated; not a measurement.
{"formula": "Er(SO4)(OH)", "space_group": "P2_1/c", "property": "band gap under pressure", "method": {"name": "r²SCAN, from cells of slightly less and more volume with the shape and atoms relaxed, at 0 K", "program": "our DFT code", "known_error": "In our tests of r²SCAN on nine mostly stiff crystals without moments, the gap's dE/d ln V was on average 1.0 eV from the measured one and its dE/dP 7 meV per GPa, though a soft crystal's error per GPa can be many times that; none of those tests used our PAW files with 4f in the core."}, "notes": ["With 4f held in the core, the band edges are those of the other electrons, and the real crystal may have a 4f level between them.", "The remaining notes are on the crystal's structure and ground state.", "Er is calculated as trivalent, with its 4f electrons held in the core, so their moment and levels are left out. Its PAW file is pslibrary's, regenerated with an added f projector that was set by agreement with VASP.", "The gap in r²SCAN is usually too narrow, but the 4f levels that are left out, above all Pr's and Tb's, can really lie inside a wide gap, and make the real one narrower still."], "structure": {"cell": {"a": 7.894, "b": 10.875, "c": 10.858, "beta": 132.34}, "sites": [["Er", "4e", 0.2131, 0.0623, 0.3724], ["Er", "4e", 0.2779, 0.5738, 0.5901], ["H", "4e", 0.0428, 0.119, 0.879], ["H", "4e", 0.4484, 0.5868, 0.142], ["S", "4e", 0.1344, 0.1694, 0.6354], ["S", "4e", 0.411, 0.6919, 0.367], ["O", "4e", 0.0306, 0.544, 0.6303], ["O", "4e", 0.0494, 0.5935, 0.9014], ["O", "4e", 0.0991, 0.2006, 0.1592], ["O", "4e", 0.1237, 0.1703, 0.4949], ["O", "4e", 0.2323, 0.6274, 0.3528], ["O", "4e", 0.3171, 0.741, 0.2046], ["O", "4e", 0.3569, 0.1226, 0.7846], ["O", "4e", 0.4045, 0.1051, 0.0733], ["O", "4e", 0.4855, 0.0114, 0.3576], ["O", "4e", 0.4985, 0.7055, 0.9843]], "relaxed_in": "r²SCAN", "starting_structure": "a measured one from the Crystallography Open Database"}, "values": {"gap_slope_with_pressure_meV_per_GPa": 58.3, "gap_slope_with_log_volume_eV": -4.25, "least_direct_gap_slope_with_log_volume_eV": -4.25, "hydrostatic_bulk_modulus_GPa": 72.9}, "ground_state": {"method": "r²SCAN", "program": "our DFT code", "energy_above_hull_meV_per_atom": 0, "band_gap_eV": 6.49, "magnetic_order_without_4f_moments": "none"}, "notes_on_the_results": {"notes": ["With 2% less and more volume (steps of 0.02 in ln V), and the shape and atoms relaxed, the pressure changes by +1.54 and −1.38 GPa, which is a bulk modulus of 72.9 GPa. Each 1% of volume changes a by 0.12%, b by 0.52% and c by 0.26%, and the angles too.", "The r²SCAN gap changes by +85 meV when squeezed and by −85 meV when stretched, so dE/d ln V is −4.25 eV and dE/dP is 58.3 meV per GPa.", "The gap stays direct, so the least direct gap has nearly the same slope."]}, "run_times": {"this_property": ["Our DFT code, r²SCAN relaxation in a fixed cell, 7 runs (64 atoms, 60 k-points): from 57 s (4 steps) to 2.8 min (6 steps) on 16 vCPUs (Intel Xeon), summing to 12 min.", "Our DFT code, r²SCAN single point with band energies, 3 runs (64 atoms, 16 k-points): from 27 s to 30 s (both of those: bands at 39 k-points) on 16 vCPUs (Intel Xeon), summing to 86 s.", "Together these used 3.5 vCPU-hours."]}}